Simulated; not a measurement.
{"formula": "C19H14FNO2", "space_group": "P-1", "property": "band gap", "method": {"name": "HSE06, without phonons or spin–orbit coupling, but for the values that name the coupling", "program": "dft", "known_error": ""}, "notes": ["HSE06's band edges were sought on its k-mesh, at points where the ground state's bands lie at or near their edges, and where its own levels pointed to a narrower gap. So a place that symmetry doesn't fix is usually taken from those bands, and is only rough.", "Coordinates of k are in the reciprocal axes of the conventional cell."], "values": {"band_gap_eV": 3.28, "gap_type": "indirect", "valence_top_at": "Γ", "conduction_bottom_at": "zone-boundary point k = (0.5, 0.5, 0)", "least_direct_gap_eV": 3.32, "least_direct_gap_at": "near k = (0.19, −0.15, 0.07)", "band_gap_with_spin_orbit_eV": 3.28}, "structure": {"cell": {"a": 9.147, "b": 9.355, "c": 9.756, "alpha": 78.38, "beta": 61.68, "gamma": 73.53}, "sites": [["C", "2i", 0.0049, 0.4466, 0.2272], ["C", "2i", 0.0161, 0.1958, 0.1882], ["C", "2i", 0.029, 0.6498, 0.8408], ["C", "2i", 0.085, 0.3885, 0.3234], ["C", "2i", 0.0953, 0.1381, 0.2847], ["C", "2i", 0.1312, 0.2337, 0.3524], ["C", "2i", 0.2073, 0.1663, 0.462], ["C", "2i", 0.232, 0.7224, 0.2499], ["C", "2i", 0.2513, 0.1284, 0.7528], ["C", "2i", 0.3048, 0.25, 0.4853], ["C", "2i", 0.2891, 0.7375, 0.3539], ["C", "2i", 0.3524, -0.001, 0.8103], ["C", "2i", 0.351, 0.6916, 0.0985], ["C", "2i", 0.418, 0.3349, 0.3747], ["C", "2i", 0.4213, 0.3072, 0.8477], ["C", "2i", 0.4625, 0.7236, 0.3065], ["C", "2i", 0.4812, 0.2699, 0.5787], ["C", "2i", 0.4764, 0.3232, 0.9528], ["C", "2i", 0.4708, 0.655, 0.5685], ["H", "2i", 0.0122, 0.8789, 0.8634], ["H", "2i", 0.031, 0.4331, 0.7938], ["H", "2i", 0.0924, 0.6054, 0.9152], ["H", "2i", 0.1095, 0.4632, 0.3779], ["H", "2i", 0.1273, 0.0187, 0.3116], ["H", "2i", 0.0982, 0.7375, 0.2822], ["H", "2i", 0.1988, 0.7647, 0.4722], ["H", "2i", 0.291, 0.9877, 0.9376], ["H", "2i", 0.2858, 0.3225, 0.8864], ["H", "2i", 0.3487, 0.9002, 0.7689], ["H", "2i", 0.371, 0.5935, 0.623], ["H", "2i", 0.3858, 0.3486, 0.0713], ["H", "2i", 0.4246, 0.3786, 0.2614], ["H", "2i", 0.4848, 0.0047, 0.7644], ["O", "2i", 0.098, 0.1641, 0.8149], ["O", "2i", 0.1929, 0.0406, 0.528], ["N", "2i", 0.3464, 0.2094, 0.6101], ["F", "2i", 0.2965, 0.675, 0.9971]], "relaxed_in": "r²SCAN+rVV10", "starting_structure": "a measured one from the Crystallography Open Database"}, "ground_state": {"method": "r²SCAN+rVV10", "program": "dft", "energy_above_hull_meV_per_atom": 243, "band_gap_eV": 2.57, "magnetic_order": "none"}, "notes_on_the_results": {"notes": ["Spin–orbit coupling doesn't change the gap in r²SCAN on this structure, and so is taken not to change HSE06's.", "The remaining notes are on the crystal's structure and ground state.", "Its volume ends 9% smaller than in the measured structure from which it began. The calculation leaves out thermal and zero-point expansion."]}, "run_times": {"this_property": ["HSE06 single point with band energies (74 atoms, 18 k-points, bands at 7 k-points): 79 s on 32 vCPUs (Intel Xeon).", "r²SCAN single point, 2 runs (74 atoms): 7 s (18 k-points) and 35 s (60 k-points) on 16 vCPUs.", "r²SCAN single point with band energies, 3 runs (74 atoms, 18 k-points): from 20 s (bands at 15 k-points) to 51 s (bands at 69 k-points) on 16 vCPUs (Intel Xeon), summing to 1.8 min.", "r²SCAN+SOC single point with band energies (74 atoms, 18 k-points, with a search for the band edges over many further k-points): 24 s on 16 vCPUs (AMD EPYC).", "Together these used 89 vCPU-minutes.", "Of these, the runs added for a study of the band edges with spin–orbit coupling (methods run: r²SCAN, r²SCAN+SOC) used 47 vCPU-minutes.", "A calculation may also rest on runs that weren't added for it."]}}